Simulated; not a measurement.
{"formula": "AgGaS2", "space_group": "Pna2_1", "property": "electric field gradients and quadrupole couplings", "method": {"name": "r²SCAN", "program": "dft", "known_error": "In our tests on 74 crystals, 83 quadrupole couplings of various elements lay typically 10% from the measured ones, and within 25% four times in five, though small ones can be far off."}, "notes": ["The gradients are for atoms at rest. Vzz is the tensor's principal value of largest size. A coupling is the size of eQVzz/h, for the isotope's tabulated quadrupole moment Q (Stone, IAEA, INDC(NDS)-0833, 2021). A site's number counts its element's sites in the structure's order.", "The remaining notes are on the crystal's structure and ground state.", "r²SCAN puts Cu's and Ag's filled d levels too high, so such a compound's gap is typically 0.6 to 1.1 eV too narrow, and can close."], "caution": "Some of these results are doubtful; see the notes after them.", "values": {"sites": {"Ag": {"Vzz_1e21_V_per_m2": 2.85, "asymmetry": 0.39}, "Ga": {"Vzz_1e21_V_per_m2": -0.88, "asymmetry": 0.83, "Vzz_axis": "at 61° to its shortest bond (to S)", "isotope": "69Ga", "quadrupole_coupling_size_MHz": 3.65, "highest_NQR_line_MHz": 2.02}, "S1": {"Vzz_1e21_V_per_m2": -8.73, "asymmetry": 0.89, "isotope": "33S", "quadrupole_coupling_size_MHz": 14.6, "highest_NQR_line_MHz": 8.24}, "S2": {"Vzz_1e21_V_per_m2": -7.64, "asymmetry": 0.91, "isotope": "33S", "quadrupole_coupling_size_MHz": 12.8, "highest_NQR_line_MHz": 7.24}}}, "structure": {"cell": {"a": 6.631, "b": 8.043, "c": 6.478}, "sites": [["Ag", "4a", 0.0856, 0.1263, 0], ["Ga", "4a", 0.0689, 0.6261, 0.008], ["S", "4a", 0.0589, 0.6083, 0.6545], ["S", "4a", 0.1001, 0.1404, 0.6097]], "relaxed_in": "r²SCAN", "starting_structure": "a guess, made by putting other elements into another crystal's structure, and relaxing or resizing it with learned potentials"}, "ground_state": {"method": "r²SCAN", "program": "dft", "energy_above_hull_meV_per_atom": 0, "magnetic_order": "none"}, "notes_on_the_results": {"notes": ["By Löwdin's projections, Ga's p orbital along the axis of Vzz holds 0.57 electrons, and the two across it 0.55 each on average. These counts move charge from anions to cations, so they compare only between sites with like neighbours, and to about 0.03 electron. In our tests an imbalance of under 0.2 electron followed the gradient poorly.", "Where the asymmetry is near 1, Vzz's sign and axis say little."]}, "run_times": {"this_property": ["r²SCAN single point with electric field gradients (16 atoms, 120 k-points): 25 s on 4 vCPUs (AMD EPYC).", "r²SCAN single point (16 atoms, 120 k-points): 33 s on 4 vCPUs (AMD EPYC).", "Together these used 3.9 vCPU-minutes."]}}